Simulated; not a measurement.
{"material": "amorphous InGaZnO₄", "defect": "Cr in place of In", "method": "These results are calculated by density functional theory, in the hybrid HSE06 unless a key names another functional. The film is modelled by 6 periodic cells, with no surface, which were chosen from 8 for a low energy and a wide gap. First the learned potential PET-MAD-S 1.6 quenched them from the melt at about 60 K/ps, with springs to keep hot anions from pairing. r²SCAN then aged each by keeping whichever of over 100 local disturbances lowered it, and r²SCAN+rVV10 relaxed it to zero stress. Plain r²SCAN then relaxed its atoms once more. Each site is a random In atom of a cell. The film only relaxes about the defect, and isn't melted or annealed with it, so an impurity that was there during growth may be bonded otherwise. Our plane-wave PAW DFT code relaxed each charge at fixed volume and spin, first in r²SCAN (500 eV) from distorted starts and from the neighbouring charges' structures, and then in HSE06 (450 eV) from the best of those, and at some sites also from the bond that two holes make in the cell with nothing added, at the k-point (¼, ¼, ¼), with Γ too for the band edges. Spin–orbit coupling and zero-point motion are left out. Charged cells have Kumagai and Oba's correction, and vertical levels that of Gake et al., both in our own code, with the film's dielectric constants from perturbation theory in r²SCAN, at Γ in one to three of its cells. A carrier that is trapped away from the defect gets a point charge of its own, even in a neutral cell. Where such a neutral has one pair and no spin, the defect's point charge is shifted by the dipole of the ions' moves. With a distant carrier the correction is rough, and can be off by more than the error stated below.", "known_error": "In our tests, mostly on vacancies, H and main-group guests in oxides and nitrides, a site's thermodynamic level in HSE06 moved by 0.05 eV in VASP at the same structures (root mean square), by 0.2 in a cell four times as large, and by 0.2 with 60% more starts, which moved a mean of six sites by 0.1. Most hardly moved, and a few by 1 eV or more. Those starts moved HSE06's vertical levels by 0.4 eV, and formation energies in both HSE06 and r²SCAN by 0.2, apart from two sites in Si₃N₄. Where we compared them, HSE06's gaps of such cells lay from about 1.5 eV under measured ones (SiO₂ and AlN) to about 1 over (Nb₂O₅), so whether a level near an edge is in a real film's gap isn't settled.", "check_against_measurements": "In HSE06, eleven vertical levels in amorphous oxides were 0.9 eV from measured absorption, photoemission and detrapping energies (root mean square), which misses our bar of 0.6, though an absorption also has the attraction that these leave out. The error in a change was 1.2 eV, against 2.1 for predicting none. HSE06's thermodynamic levels in two silicate glasses failed against redox potentials in melts: under 80% of pairs were in order, and changes were worse than predicting none. A melt compensates each charge and these cells don't, and the errors follow the defect's charge, by about 1 eV for each unit.", "definitions": "A level is the Fermi level at which two relaxed charges are equal in energy, whatever barrier lies between them. A vertical level keeps the atoms of its first charge, and has no attraction between electron and hole. Each method's edges are its own highest filled and lowest empty levels of the same cell with nothing added. They can be tail states, and they and the film's own traps can lie on the miscoordinated atoms that a fast quench leaves. U is the level at which a charge gains an electron less that at which it loses one. It is given only at sites where every carrier is on or beside the defect, and the spin on the Cr changes in both steps with no bond between anions made or broken, so its mean needn't be the difference of the mean levels. A carrier counts as spread if under about half of it lies in a sphere of 15 atoms' volume. So small a cell can't hold a shallow, hydrogen-like state. A state with no unpaired electron is spin-restricted. Some vertical levels' final states were also tried with two unpaired electrons, of parallel or opposed spins, and the lowest that is on or beside the defect counts. Each method has its own state of each charge, which is the lowest that it found before any correction, except that one with a spread carrier has to be 0.7 eV lower to count, and one with a carrier trapped elsewhere 0.5 eV. Charges that weren't tried can be lower, as the film itself can trap further carriers. A bond is any contact within 0.45 Å of the covalent radii's sum that no third atom bridges at over 80°. But two cations, or two anions, that have two N or O neighbours in common count as bonded only if they share a filled orbital near the gap. Formation energies have the Fermi level at the method's own valence edge, and exchange atoms with bcc Cr and tetragonal In. They leave out what the glass itself gained, where undoing the defect shows a gain. If the Cr held all the change, its formal valence would be the charge plus 3.", "charges_tried": ["+3", "+2", "+1", "0", "−1"], "sites": 6, "levels": [{"charges": "+3/+2", "above_valence_edge_in_hse06_ev": {"mean": 0.34, "standard_deviation": 0.4, "sites": 6}, "below_conduction_edge_in_hse06_ev": {"mean": 2.35, "standard_deviation": 0.41, "sites": 6}, "above_valence_edge_by_site_in_hse06_ev": [0.99, -0.11, 0.29, 0.05, 0.59, 0.2], "above_valence_edge_in_r2scan_ev": {"mean": -0.2, "standard_deviation": 0.38, "sites": 6}, "notes_on_hse06": ["At 1 of the 6 sites it lies below the valence edge, so charge +3 is at best metastable."]}, {"charges": "+2/+1", "above_valence_edge_in_hse06_ev": {"mean": 0.81, "standard_deviation": 0.49, "sites": 6}, "below_conduction_edge_in_hse06_ev": {"mean": 1.89, "standard_deviation": 0.38, "sites": 6}, "above_valence_edge_by_site_in_hse06_ev": [1.0, 0.56, 0.79, 1.26, -0.03, 1.26], "above_valence_edge_in_r2scan_ev": {"mean": 0.34, "standard_deviation": 0.42, "sites": 6}, "notes_on_hse06": ["At 1 of the 6 sites it lies below the valence edge, so charge +2 is at best metastable."]}, {"charges": "+1/0", "above_valence_edge_in_hse06_ev": {"mean": 1.8, "standard_deviation": 0.69, "sites": 6}, "below_conduction_edge_in_hse06_ev": {"mean": 0.89, "standard_deviation": 0.64, "sites": 6}, "above_valence_edge_by_site_in_hse06_ev": [1.15, 2.1, 1.44, 2.3, 1.07, 2.76], "above_valence_edge_in_r2scan_ev": {"mean": 1.26, "standard_deviation": 0.61, "sites": 6}}, {"charges": "0/−1", "above_valence_edge_in_hse06_ev": {"mean": 3.59, "standard_deviation": 0.28, "sites": 5}, "below_conduction_edge_in_hse06_ev": {"mean": -0.86, "standard_deviation": 0.24, "sites": 5}, "above_valence_edge_by_site_in_hse06_ev": [3.44, 3.16, 3.76, 3.78, null, 3.79], "above_valence_edge_in_r2scan_ev": {"mean": 2.64, "standard_deviation": 0.32, "sites": 2}, "notes_on_hse06": ["At 5 of the 6 sites it lies above the conduction edge, so charge −1 is at best metastable.", "At 1 of the 6 sites there is no value, as a carrier is spread over the cell at charge −1."]}, {"charges": "+3/+1", "above_valence_edge_in_hse06_ev": {"mean": 0.57, "standard_deviation": 0.29, "sites": 6}, "below_conduction_edge_in_hse06_ev": {"mean": 2.12, "standard_deviation": 0.21, "sites": 6}, "above_valence_edge_by_site_in_hse06_ev": [1.0, 0.23, 0.54, 0.65, 0.28, 0.73], "above_valence_edge_in_r2scan_ev": {"mean": 0.07, "standard_deviation": 0.35, "sites": 6}}], "vertical_levels": [{"from_charge": "+3", "to_charge": "+2", "above_valence_edge_in_hse06_ev": {"mean": 1.73, "standard_deviation": 0.4, "sites": 6}, "below_conduction_edge_in_hse06_ev": {"mean": 0.96, "standard_deviation": 0.46, "sites": 6}, "above_valence_edge_by_site_in_hse06_ev": [2.3, 1.88, 1.52, 1.36, 2.01, 1.29]}, {"from_charge": "+2", "to_charge": "+3", "above_valence_edge_in_hse06_ev": {"mean": -0.57, "standard_deviation": 0.27, "sites": 3}, "below_conduction_edge_in_hse06_ev": {"mean": 3.23, "standard_deviation": 0.25, "sites": 3}, "above_valence_edge_by_site_in_hse06_ev": [-0.28, null, -0.82, null, -0.62, null], "notes_on_hse06": ["At 3 of the 6 sites it lies within the valence band.", "At 3 of the 6 sites there is no value, as a carrier lay away from the defect, the orbital nearest the gap wasn't the defect's, the changed state wasn't found on it, or a calculation failed. Any mean leaves such sites out."]}, {"from_charge": "+2", "to_charge": "+1", "above_valence_edge_in_hse06_ev": {"mean": 2.18, "standard_deviation": 0.33, "sites": 4}, "below_conduction_edge_in_hse06_ev": {"mean": 0.54, "standard_deviation": 0.25, "sites": 4}, "above_valence_edge_by_site_in_hse06_ev": [null, 1.72, 2.16, 2.37, null, 2.46], "notes_on_hse06": ["At 2 of the 6 sites there is no value, as a carrier lay away from the defect, the orbital nearest the gap wasn't the defect's, the changed state wasn't found on it, or a calculation failed. Any mean leaves such sites out."]}, {"from_charge": "+1", "to_charge": "+2", "above_valence_edge_in_hse06_ev": {"mean": -0.14, "standard_deviation": 0.29, "sites": 3}, "below_conduction_edge_in_hse06_ev": {"mean": 2.89, "standard_deviation": 0.24, "sites": 3}, "above_valence_edge_by_site_in_hse06_ev": [null, null, -0.43, 0.14, null, -0.13], "notes_on_hse06": ["At 3 of the 6 sites there is no value, as a carrier lay away from the defect, the orbital nearest the gap wasn't the defect's, the changed state wasn't found on it, or a calculation failed. Any mean leaves such sites out.", "At 2 of the 6 sites it lies within the valence band."]}, {"from_charge": "+1", "to_charge": "0", "above_valence_edge_in_hse06_ev": {"mean": 2.45, "standard_deviation": 0.38, "sites": 3}, "below_conduction_edge_in_hse06_ev": {"mean": 0.21, "standard_deviation": 0.31, "sites": 3}, "above_valence_edge_by_site_in_hse06_ev": [2.43, null, 2.85, null, 2.08, null], "notes_on_hse06": ["At 3 of the 6 sites there is no value, as a carrier lay away from the defect, the orbital nearest the gap wasn't the defect's, the changed state wasn't found on it, or a calculation failed. Any mean leaves such sites out.", "At 1 of the 6 sites it lies within the conduction band."]}, {"from_charge": "0", "to_charge": "+1", "above_valence_edge_in_hse06_ev": {"mean": 0.24, "standard_deviation": 0.3, "sites": 6}, "below_conduction_edge_in_hse06_ev": {"mean": 2.45, "standard_deviation": 0.34, "sites": 6}, "above_valence_edge_by_site_in_hse06_ev": [0.04, 0.69, -0.02, 0.55, 0.14, 0.02], "notes_on_hse06": ["At 1 of the 6 sites it lies within the valence band."]}, {"from_charge": "−1", "to_charge": "0", "above_valence_edge_in_hse06_ev": {"mean": 1.95, "standard_deviation": 0.48, "sites": 5}, "below_conduction_edge_in_hse06_ev": {"mean": 0.77, "standard_deviation": 0.44, "sites": 5}, "above_valence_edge_by_site_in_hse06_ev": [1.53, 1.35, 2.28, 2.41, null, 2.2], "notes_on_hse06": ["At 1 of the 6 sites there is no value, as a carrier lay away from the defect, the orbital nearest the gap wasn't the defect's, the changed state wasn't found on it, or a calculation failed. Any mean leaves such sites out."]}], "u_by_charge_in_hse06_ev": {"+2": {"mean": 0.92, "standard_deviation": 0.37, "sites": 3}, "+1": {"mean": 1.18, "standard_deviation": 0.42, "sites": 4}, "0": {"mean": 1.63, "standard_deviation": 0.64, "sites": 5}}, "states_in_hse06": [{"charge": "+3", "sites_where_it_is_the_lowest_of_the_charges_tried_somewhere_in_the_gap": 5, "sites_by_unpaired_electrons": {"2": 3, "0": 3}, "sites_by_element_with_most_spin": {"Cr": 3}, "sites_with_a_new_bond_between_anions": {"O–O": 3}, "spin_on_the_added_Cr_where_the_state_has_unpaired_electrons": {"mean": 1.97, "standard_deviation": 0.05, "sites": 3}, "bonds_of_the_added_Cr": {"O": {"mean_number": 5.3, "mean_length_angstrom": 1.85}}, "formation_energy_in_r2scan_ev": {"mean": -2.36, "standard_deviation": 0.97, "sites": 6}}, {"charge": "+2", "sites_by_where_its_carriers_lie": {"on or beside the defect": 6}, "sites_where_it_is_the_lowest_of_the_charges_tried_somewhere_in_the_gap": 5, "sites_by_unpaired_electrons": {"1": 4, "3": 2}, "sites_by_element_with_most_spin": {"Cr": 6}, "sites_with_a_new_bond_between_anions": {"O–O": 2}, "spin_on_the_added_Cr_where_the_state_has_unpaired_electrons": {"mean": 1.66, "standard_deviation": 0.91, "sites": 6}, "bonds_of_the_added_Cr": {"O": {"mean_number": 5.3, "mean_length_angstrom": 1.89}}, "formation_energy_in_r2scan_ev": {"mean": -2.56, "standard_deviation": 0.91, "sites": 6}}, {"charge": "+1", "sites_by_where_its_carriers_lie": {"on or beside the defect": 6}, "sites_where_it_is_the_lowest_of_the_charges_tried_somewhere_in_the_gap": 6, "sites_by_unpaired_electrons": {"2": 6}, "sites_by_element_with_most_spin": {"Cr": 6}, "spin_on_the_added_Cr_where_the_state_has_unpaired_electrons": {"mean": 1.99, "standard_deviation": 0.05, "sites": 6}, "bonds_of_the_added_Cr": {"O": {"mean_number": 5.5, "mean_length_angstrom": 1.92}}, "formation_energy_in_r2scan_ev": {"mean": -2.22, "standard_deviation": 0.61, "sites": 6}}, {"charge": "0", "sites_by_where_its_carriers_lie": {"on or beside the defect": 6}, "sites_where_it_is_the_lowest_of_the_charges_tried_somewhere_in_the_gap": 6, "sites_by_unpaired_electrons": {"3": 6}, "sites_by_element_with_most_spin": {"Cr": 6}, "spin_on_the_added_Cr_where_the_state_has_unpaired_electrons": {"mean": 2.84, "standard_deviation": 0.03, "sites": 6}, "bonds_of_the_added_Cr": {"O": {"mean_number": 5.7, "mean_length_angstrom": 2.02}}, "formation_energy_in_r2scan_ev": {"mean": -0.95, "standard_deviation": 0.21, "sites": 6}}, {"charge": "−1", "sites_by_where_its_carriers_lie": {"on or beside the defect": 5, "some spread over the cell": 1}, "sites_where_it_is_the_lowest_of_the_charges_tried_somewhere_in_the_gap": 0, "sites_by_unpaired_electrons": {"4": 5}, "sites_by_element_with_most_spin": {"Cr": 5}, "spin_on_the_added_Cr_where_the_state_has_unpaired_electrons": {"mean": 3.69, "standard_deviation": 0.01, "sites": 5}, "bonds_of_the_added_Cr": {"O": {"mean_number": 4.6, "mean_length_angstrom": 2.1}}, "formation_energy_in_r2scan_ev": {"mean": 1.81, "standard_deviation": 0.41, "sites": 2}}], "film": {"cells": 6, "atoms_in_a_cell": {"Ga": 15, "In": 15, "O": 60, "Zn": 15}, "atoms_of_all_its_cells_by_number_of_bonds_in_r2scan": {"Ga": {"4": 48, "5": 37, "6": 5}, "In": {"5": 43, "6": 47}, "O": {"2": 1, "3": 147, "4": 210, "5": 2}, "Zn": {"3": 1, "4": 60, "5": 28, "6": 1}}, "density_in_r2scan_rvv10_g_per_cm3": 6.09, "static_dielectric_constant_in_r2scan": 12.78, "electronic_dielectric_constant_in_r2scan": 4.14, "gap_in_hse06_ev": 2.69, "gap_in_r2scan_ev": 1.5, "cells_found_to_trap_one_hole_stably_with_nothing_added_in_hse06": "6 of 6", "level_of_that_hole_above_valence_edge_in_hse06_ev": {"mean": 0.62, "standard_deviation": 0.11, "sites": 6}, "cells_found_to_trap_one_electron_stably_with_nothing_added_in_hse06": "0 of 6"}, "run_times": ["a batch of r²SCAN relaxations in our DFT code, 154 runs (105 atoms): 16 to 954 s each on 16 vCPUs (AMD EPYC).", "a batch of r²SCAN single points in our DFT code, 6 runs (105 atoms): 10 to 14 s each on 16 vCPUs (AMD EPYC).", "a batch of HSE06 relaxations in our DFT code, 58 runs (105 atoms): 81 to 1,584 s each on 16 vCPUs (AMD EPYC).", "a batch of HSE06 single points in our DFT code, 12 runs (105 atoms): 35 to 2,074 s each on 16 vCPUs (AMD EPYC).", "a further HSE06 relaxation in our DFT code, 3 runs (105 atoms): 622 to 2,903 s each on 16 vCPUs (Intel Xeon).", "a further r²SCAN relaxation in our DFT code (105 atoms): 55 s on 16 vCPUs (Intel Xeon).", "a further HSE06 single point in our DFT code (105 atoms): 284 s on 16 vCPUs (Intel Xeon).", "a further HSE06 single point in our DFT code, 2 runs (105 atoms): 580 to 628 s each on 8 vCPUs (Intel Xeon).", "a further HSE06 single point in our DFT code, with no result (105 atoms): 2 s on 8 vCPUs (Intel Xeon).", "a further HSE06 relaxation in our DFT code, 2 runs (105 atoms): 785 to 1,156 s each on 8 vCPUs (Intel Xeon)."]}